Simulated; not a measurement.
{"formula": "V3CP", "space_group": "Cmcm", "property": "optical response and colour of a metal", "method": {"name": "r²SCAN", "program": "dft", "known_error": "In our tests on 21 metals, its reflectance near 633 nm missed the measured one by 4 percentage points in the median, but by 19 to 28 in copper, TiN and AuAl₂, and in an earlier test by 38 in VN."}, "notes": ["The spectrum is that of independent particles, without local fields or spin–orbit coupling. The free electrons' damping isn't calculated, but taken as 0.1 eV. The transitions between bands are smeared by 0.1 eV, and their lifetimes, which would smooth peaks and dips, are left out.", "A reflectance is a flat surface's at normal incidence, and the colour is that of its mirror reflection in daylight. They and ε are means over polarisations. The film is free-standing and has that mean ε, and the sunlight is AM1.5G. The sphere is far smaller than the wavelength, and a value for a range is a mean over photon energy.", "The lowest plasmon is taken as the first energy at which ε₁ rises through zero with an ε₂ under 2, or under 5 if that zero is sharp. The strongest peak of energy loss can lie far higher. Over 8 eV ε₁ often grazes zero, so the plasmon can be many eV wide, and another zero could have counted. Its energy hasn't been tested against measurement."], "values": {"unscreened_plasma_energy_of_free_electrons_eV": 3.69, "least_unscreened_plasma_energy_over_polarisations_eV": 2.83, "polarisation_of_plasmon_and_onset": "along c", "lowest_plasmon_eV": 21.49, "interband_onset_eV": null, "reflectance_percent": {"450 nm": 50, "550 nm": 57, "633 nm": 59, "650 nm": 60}, "permittivity_at_633_nm": {"ε1": -2.7, "ε2": 25}, "interband_ε2": {"0.5 eV": 79, "0.75 eV": 58, "1 eV": 45, "1.25 eV": 34, "1.5 eV": 29, "2 eV": 24, "3 eV": 13, "5 eV": 10}, "plasmonic_quality_−ε1/ε2_at_633_nm": 0.11, "colour_CIELAB": {"L*": 80, "a*": 0, "b*": 7, "C*": 7}, "sunlight_absorbed_by_an_opaque_piece_percent": 40, "daylight_through_a_10_nm_film_percent": 22, "width_of_hyperbolic_range_eV": 0.0, "absorption_of_a_small_sphere_in_water_um2_per_um3": {"400 to 700 nm": 15, "700 to 1350 nm": 4.4}, "mean_interband_ε2_from_800_to_2500_nm": 47}, "structure": {"cell": {"a": 3.108, "b": 9.622, "c": 7.48}, "sites": [["V", "4c", 0, 0.0639, 0.25], ["V", "8f", 0, 0.3648, 0.0551], ["C", "4a", 0, 0, 0], ["P", "4c", 0, 0.746, 0.25]], "relaxed_in": "r²SCAN", "starting_structure": "a calculated one from the Materials Project"}, "ground_state": {"method": "r²SCAN", "program": "dft", "energy_above_hull_meV_per_atom": 11, "magnetic_order": "none"}, "notes_on_the_results": {"notes": ["The DFT code found the electrons' ground state again for the spectrum, with its own PAW datasets, at the structure that an earlier build had relaxed. The spectrum's ε₁ includes, at each photon energy, the part from the empty bands above those that are summed, and from the atoms' cores where their datasets allow that.", "The free electrons' plasma energy is 3.69 eV (3.5 along a, 2.8 along b and 4.5 along c). The plasmon is given for light polarised along c, where the crystal conducts best. That polarisation's ε₁ first rises through zero at 1.54 eV, but with an ε₂ of 23 that is too damped to count as a plasmon. The lowest zero that is sharp, or has little loss, is the plasmon at 21.49 eV.", "Up to 8 eV, the mean ε₂ of the transitions between bands has a local peak of 13 at 5.6 eV. For light polarised along c, the ε₂ of the transitions between bands is already over 1 at 0.3 eV, the lowest energy that is looked at, so no onset is given. A clear window, in which it stays under 1 just above the plasmon, is looked for only where the plasmon lies under 5 eV.", "At 633 nm, by axis, ε is −5.1 + 25i along a, −4.9 + 22i along b and 2.0 + 27i along c. Depending on the polarisation, it reflects 61% along a, 60% along b and 57% along c, a contrast of 4 points.", "The absorption of a small sphere of it in water has no strong, clear peak between 0.5 and 5 eV, but rises to 41 μm² per μm³ by 5 eV. The sphere's plasmon needs ε₁ near −3.5 and a small ε₂.", "From 2.59 eV to 3.27 eV, ε₁ is negative for one polarisation and positive for another, and that is the widest of several such stretches. But to count as hyperbolic it has to be larger in size than ε₂ in both, and no such range is 0.05 eV wide. Within that stretch it comes nearest at 2.72 eV, where ε is −2.2 + 13i along a, 1.0 + 14i along b and −1.8 + 17i along c."]}, "run_times": {"this_property": ["r²SCAN single point with independent-particle optics (10 atoms, 576 k-points, 72 empty bands, k·p interpolation between 288 of the k-points): 1.8 min on 16 vCPUs (Intel Xeon)."]}}